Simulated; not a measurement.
{"formula": "TaV3Mo8", "space_group": "Cmmm", "property": "plasma frequency and Fermi velocity", "method": {"name": "r²SCAN", "program": "The DFT code and BoltzTraP2 26.3.1", "known_error": "In our tests on 28 metals, its plasma frequencies missed the measured ones by 13% in the median and were mostly too high, most of all in the magnets Fe and FeSn, at 1.7 and 2.6 times the measured."}, "notes": ["BoltzTraP2 interpolated the bands from 9864 irreducible k-points. The sums over the Fermi surface are at 300 K, without spin–orbit coupling. The plasma frequency is Drude's, unscreened. All electrons are taken to have one mean free path λ, which isn't calculated. Correlations that make electrons heavier are left out."], "structure": {"cell": {"a": 4.469, "b": 9.378, "c": 8.7}, "sites": [["Ta", "2a", 0, 0, 0], ["V", "2d", 0, 0, 0.5], ["V", "4j", 0, 0.3335, 0.5], ["Mo", "4i", 0, 0.3309, 0], ["Mo", "4l", 0, 0.5, 0.2571], ["Mo", "8n", 0, 0.1676, 0.2604]], "relaxed_in": "r²SCAN", "starting_structure": "a calculated one from the Alexandria database"}, "values": {"plasma_frequency_eV": 6.22, "rms_fermi_velocity_1e5_m_per_s": 6.35, "resistivity_times_mean_free_path_1e-16_ohm_m2": 9.06, "lowest_plasma_frequency_eV": 5.1, "highest_plasma_frequency_eV": 6.93, "resistivity_times_mean_free_path_along_best_axis_1e-16_ohm_m2": 7.61, "resistivity_times_mean_free_path_along_worst_axis_1e-16_ohm_m2": 12.6}, "ground_state": {"method": "r²SCAN", "program": "dft", "energy_above_hull_meV_per_atom": 41, "magnetic_order": "none"}, "notes_on_the_results": {"notes": ["The plasma frequency is 6.93 eV along a, 6.49 along b and 5.10 along c, with a root mean square of 6.22. On their own k-mesh, these sums have 0.56 states per eV and atom at the Fermi level.", "The resistivity times λ is 7.61 × 10⁻¹⁶ Ω m² along a, 8.28 along b and 12.6 along c, with a harmonic mean of 9.06."]}, "run_times": {"this_property": ["r²SCAN single point with band energies, 24 runs (12 atoms, 320 k-points): from 14 s (bands at 90 k-points) to 57 s (bands at 986 k-points) on 16 vCPUs (Intel Xeon), summing to 15 min.", "BoltzTraP2, band interpolation and Boltzmann transport, 4 runs (12 atoms, 10 bands): from 5 s (90 irreducible k-points) to 13 s (1,328 irreducible k-points) on 4 vCPUs (AMD EPYC), summing to 32 s.", "BoltzTraP2, band interpolation and Boltzmann transport, 2 runs (12 atoms, 10 bands): 45 s (3,645 irreducible k-points) and 6.0 min (9,864 irreducible k-points) on 32 vCPUs.", "Together these used 7.7 vCPU-hours."]}}